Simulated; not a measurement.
{"formula": "AlN", "space_group": "R3m", "property": "electronic permittivity and Born charges", "method": {"name": "HSE06 perturbation theory, with the ions held, on the structure from r²SCAN", "program": "dft", "known_error": "In our tests of HSE06 on 19 crystals without moments, the electronic permittivity was typically 2% from the measured one, and at worst 35% too low."}, "notes": ["The indices and the reflectance, at normal incidence, hold well below the gap and above the vibrations, and the polarisability is by Clausius and Mossotti's relation. A single permittivity is a mean over directions, and the single index and the reflectance follow from the mean electronic permittivity. The principal indices are listed lowest first, and the birefringence is their spread.", "Tensors have x along a and y in the plane of a and b, and a Born tensor is that of the atom at its site's listed position, with a row for each direction of the field. An element's sites are numbered in the structure's order.", "The structure's stability wasn't tested in HSE06.", "The remaining notes are on the crystal's structure and ground state.", "The gap in r²SCAN is typically 20 to 30% too narrow, by our tests."], "caution": "Some of these results are doubtful; see the notes after them.", "values": {"electronic_permittivity": 4.19, "refractive_index": 2.05, "principal_refractive_indices": [2.041, 2.041, 2.058], "birefringence": 0.017, "reflectance_below_the_gap": 0.118, "electronic_polarisability_Å3_per_formula_unit": 2.56, "electronic_permittivity_tensor": [[4.17, 0, 0], [0, 4.17, 0], [0, 0, 4.23]], "born_charges_e": [{"site": "Al1", "mean": 2.59, "tensor": [[2.53, 0, 0], [0, 2.53, 0], [0, 0, 2.71]]}, {"site": "Al2", "mean": 2.59, "tensor": [[2.53, 0, 0], [0, 2.53, 0], [0, 0, 2.71]]}, {"site": "Al3", "mean": 2.56, "tensor": [[2.56, 0, 0], [0, 2.56, 0], [0, 0, 2.58]]}, {"site": "Al4", "mean": 2.54, "tensor": [[2.56, 0, 0], [0, 2.56, 0], [0, 0, 2.51]]}, {"site": "Al5", "mean": 2.54, "tensor": [[2.56, 0, 0], [0, 2.56, 0], [0, 0, 2.51]]}, {"site": "N1", "mean": -2.57, "tensor": [[-2.54, 0, 0], [0, -2.54, 0], [0, 0, -2.63]]}, {"site": "N2", "mean": -2.57, "tensor": [[-2.54, 0, 0], [0, -2.54, 0], [0, 0, -2.63]]}, {"site": "N3", "mean": -2.57, "tensor": [[-2.56, 0, 0], [0, -2.56, 0], [0, 0, -2.59]]}, {"site": "N4", "mean": -2.57, "tensor": [[-2.56, 0, 0], [0, -2.56, 0], [0, 0, -2.59]]}, {"site": "N5", "mean": -2.56, "tensor": [[-2.55, 0, 0], [0, -2.55, 0], [0, 0, -2.58]]}]}, "measured": ["Measured on AlN (P63mc): electronic permittivity 4.6.", "Measured on AlN (P63mc): refractive index 2.15 (at 413.3 nm).", "Measured on AlN (wurtzite, P63mc): refractive index 2.2 (300 K).", "Measured on AlN (P63mc): refractive index 2.15 (infrared)."], "structure": {"cell": {"a": 3.096, "c": 37.681}, "sites": [["Al", "3a", 0, 0, 0], ["Al", "3a", 0, 0, 0.1332], ["Al", "3a", 0, 0, 0.2664], ["Al", "3a", 0, 0, 0.5329], ["Al", "3a", 0, 0, 0.733], ["N", "3a", 0, 0, 0.0828], ["N", "3a", 0, 0, 0.216], ["N", "3a", 0, 0, 0.4828], ["N", "3a", 0, 0, 0.6829], ["N", "3a", 0, 0, 0.9496]], "relaxed_in": "r²SCAN", "starting_structure": "a calculated one from the Open Quantum Materials Database"}, "ground_state": {"method": "r²SCAN", "program": "dft", "energy_above_hull_meV_per_atom": 16, "magnetic_order": "none"}, "notes_on_the_results": {"notes": ["Those differ slightly, which adds to the error of any difference between the runs, and can by itself fail a check.", "The field's first k-mesh was too coarse, so HSE06's response is from a finer one.", "The remaining notes are on the crystal's structure and ground state.", "The crystal lies 16 meV per atom above another structure of this formula, a measured one (COD 9008860) in space group P6_3mc."]}, "run_times": {"this_property": ["HSE06 single point (10 atoms, 25 k-points): 5 s on 16 vCPUs (AMD EPYC).", "HSE06 DFPT permittivity and Born charges with their ground state (10 atoms, 25 k-points): 74 s on 16 vCPUs (AMD EPYC).", "HSE06 DFPT permittivity and Born charges with their ground state (10 atoms, 121 k-points, further k-points of its own for the field's response): 31 s on 16 vCPUs (AMD EPYC).", "Together these used 29 vCPU-minutes."]}}